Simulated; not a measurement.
{"formula": "Y2FeGe2", "space_group": "C2/m", "property": "electric field gradients and quadrupole couplings", "method": {"name": "r²SCAN", "program": "dft", "known_error": "In our tests on 74 crystals, none a known magnet or with a U, 83 quadrupole couplings lay typically 10% from the measured ones, but small ones can be far off, and in four salts with nearly degenerate d orbitals Fe's Mössbauer splittings were mostly 1.6 to 3 times too large."}, "notes": ["The gradients are for atoms at rest. Vzz is the tensor's principal value of largest size. A coupling is the size of eQVzz/h, for the isotope's tabulated quadrupole moment Q (Stone, IAEA, INDC(NDS)-0833, 2021). A site's number counts its element's sites in the structure's order.", "The gradients are those of the magnetic state, whose order, uneven filling of the orbitals or slight distortion can give a site a gradient or an asymmetry that the structure's symmetry forbids. Where it makes a site's atoms differ, the largest is given. An NQR line leaves out the hyperfine field of that order, which would split it.", "The remaining notes are on the crystal's structure and ground state.", "r²SCAN puts the magnetic metals Cr, Fe and Co too low in energy beside many of their compounds, so one that has been made can seem unstable, most of all where that element is among its competing phases.", "r²SCAN can give a metal moments that are too large, or that the real one lacks, and can choose the wrong order."], "caution": "Some of these results are doubtful; see the notes after them.", "structure": {"cell": {"a": 10.72, "b": 4.22, "c": 10.243, "beta": 118.34}, "sites": [["Y", "4i", 0.0021, 0, 0.3295], ["Y", "4i", 0.1862, 0, 0.1067], ["Fe", "4i", 0.2777, 0, 0.6353], ["Ge", "4i", 0.3477, 0, 0.4312], ["Ge", "4i", 0.4873, 0, 0.1232]], "relaxed_in": "r²SCAN", "starting_structure": "a calculated one from the Open Quantum Materials Database"}, "values": {"sites": {"Y1": {"Vzz_1e21_V_per_m2": -1.85, "asymmetry": 0.85}, "Y2": {"Vzz_1e21_V_per_m2": -3.35, "asymmetry": 0.16}, "Fe": {"Vzz_1e21_V_per_m2": -3.05, "asymmetry": 0.83}, "Ge1": {"Vzz_1e21_V_per_m2": 9.75, "asymmetry": 0.42, "Vzz_axis": "at 64° to its shortest bond (to Fe)", "isotope": "73Ge", "quadrupole_coupling_size_MHz": 46.2, "highest_NQR_line_MHz": 7.59}, "Ge2": {"Vzz_1e21_V_per_m2": 10.1, "asymmetry": 0.31, "Vzz_axis": "towards a neighbouring Ge", "isotope": "73Ge", "quadrupole_coupling_size_MHz": 47.9, "highest_NQR_line_MHz": 7.92}}}, "ground_state": {"method": "r²SCAN", "program": "dft", "energy_above_hull_meV_per_atom": 56, "magnetic_order": "antiferromagnetic"}, "notes_on_the_results": {"notes": ["By Löwdin's projections, Ge1's p orbital along the axis of Vzz holds 0.98 electrons, and the two across it 1.16 each on average; Ge2's p orbital along the axis of Vzz holds 0.92 electrons, and the two across it 1.17 each on average. These counts move charge from anions to cations, so they compare only between sites with like neighbours, and to about 0.03 electron. In our tests such counts followed large changes of a gradient, but not always those of about 10%.", "At Y1, Y2 and Fe, a coarser mesh of k-points may change the gradient by up to a quarter, or by 0.04 × 10²¹ V/m² where it is small.", "Where the asymmetry is near 1, Vzz's sign and axis say little.", "The remaining notes are on the crystal's structure and ground state.", "In its magnetic order, a distortion shifts atoms by up to 0.04 Å, which is averaged out in the structure that is given."]}, "run_times": {"this_property": ["r²SCAN single point with electric field gradients, 2 runs (20 atoms, spin-polarised): 3.4 min (240 k-points) and 7.7 min (528 k-points) on 16 vCPUs (AMD EPYC).", "r²SCAN single point (20 atoms, 240 k-points, spin-polarised): 6.2 min on 16 vCPUs (Intel Xeon).", "Together these used 4.6 vCPU-hours."]}}